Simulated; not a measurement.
{"formula": "La16Mg3Ni4Al", "space_group": "R3m", "property": "electric field gradients and quadrupole couplings", "method": {"name": "r²SCAN", "program": "our DFT code", "known_error": "In our tests on 74 crystals, 83 quadrupole couplings of various elements lay typically 10% from the measured ones, and within 25% four times in five, though small ones can be far off."}, "notes": ["The gradients are for atoms at rest. Vzz is the tensor's principal value of largest size. A coupling is the size of eQVzz/h, for the isotope's tabulated quadrupole moment Q (Stone, IAEA, INDC(NDS)-0833, 2021). A site's number counts its element's sites in the structure's order."], "caution": "Some of these results are doubtful; see the notes after them.", "structure": {"cell": {"a": 10.049, "c": 24.628}, "sites": [["La", "3a", 0, 0, 0], ["La", "9b", 0.123, 0.877, 0.6604], ["La", "9b", 0.1298, 0.8702, 0.4108], ["La", "9b", 0.2051, 0.7949, 0.7929], ["La", "9b", 0.2071, 0.7929, 0.9494], ["La", "9b", 0.2074, 0.7926, 0.2], ["Mg", "9b", 0.2314, 0.7686, 0.536], ["Ni", "3a", 0, 0, 0.2038], ["Ni", "9b", 0.1438, 0.8562, 0.059], ["Al", "3a", 0, 0, 0.7658]], "relaxed_in": "r²SCAN", "starting_structure": "a guess, made by putting other elements into another crystal's structure, and relaxing or resizing it with learned potentials"}, "values": {"sites": {"La1": {"Vzz_1e21_V_per_m2": -6.45, "asymmetry": 0.0, "isotope": "139La", "quadrupole_coupling_size_MHz": 32.1, "highest_NQR_line_MHz": 6.89}, "La2": {"Vzz_1e21_V_per_m2": -5.58, "asymmetry": 0.36, "isotope": "139La", "quadrupole_coupling_size_MHz": 27.8, "highest_NQR_line_MHz": 5.88}, "La3": {"Vzz_1e21_V_per_m2": 5.15, "asymmetry": 0.3, "isotope": "139La", "quadrupole_coupling_size_MHz": 25.6, "highest_NQR_line_MHz": 5.44}, "La4": {"Vzz_1e21_V_per_m2": -8.12, "asymmetry": 0.11, "isotope": "139La", "quadrupole_coupling_size_MHz": 40.5, "highest_NQR_line_MHz": 8.66}, "La5": {"Vzz_1e21_V_per_m2": -5.38, "asymmetry": 0.84, "isotope": "139La", "quadrupole_coupling_size_MHz": 26.8, "highest_NQR_line_MHz": 5.31}, "La6": {"Vzz_1e21_V_per_m2": -3.1, "asymmetry": 0.27, "isotope": "139La", "quadrupole_coupling_size_MHz": 15.4, "highest_NQR_line_MHz": 3.28}, "Mg": {"Vzz_1e21_V_per_m2": -0.08, "asymmetry": 0.68, "isotope": "25Mg", "quadrupole_coupling_size_MHz": 0.379, "highest_NQR_line_MHz": 0.106}, "Ni1": {"Vzz_1e21_V_per_m2": 6.93, "asymmetry": 0.0, "isotope": "61Ni", "quadrupole_coupling_size_MHz": 27.2, "highest_NQR_line_MHz": 13.6}, "Ni2": {"Vzz_1e21_V_per_m2": 6.89, "asymmetry": 0.12, "isotope": "61Ni", "quadrupole_coupling_size_MHz": 27.0, "highest_NQR_line_MHz": 13.5}, "Al": {"Vzz_1e21_V_per_m2": 0.36, "asymmetry": 0.0, "Vzz_axis": "along c", "isotope": "27Al", "quadrupole_coupling_size_MHz": 1.28, "highest_NQR_line_MHz": 0.385}}}, "ground_state": {"method": "r²SCAN", "program": "our DFT code", "energy_above_hull_meV_per_atom": 9, "magnetic_order": "none"}, "notes_on_the_results": {"notes": ["By Löwdin's projections, Al's p orbital along the axis of Vzz holds 0.92 electrons, and the two across it 0.86 each on average. These counts move charge from anions to cations, so they compare only between sites with like neighbours, and to about 0.03 electron. In our tests an imbalance of under 0.2 electron followed the gradient poorly.", "The gradient at Ni1 and Ni2 is less sure than the known error says. In our repeats of gradients over 0.3 × 10²¹ V/m² that passed our other checks, our DFT code's and VASP's sizes differed by over a quarter at 17 of 48 sites of Ni and 12 of 44 of Ir, against 4% of all others.", "At La1, La2, La3, La4, La5, La6, Mg, Ni1 and Ni2, a coarser mesh of k-points may change the gradient by up to a quarter, or by 0.04 × 10²¹ V/m² where it is small.", "Where the asymmetry is near 1, Vzz's sign and axis say little."]}, "run_times": {"this_property": ["Our DFT code, r²SCAN single point with electric field gradients, 2 runs (24 atoms): 46 s (5×5×5 k-mesh) and 79 s (7×7×7 k-mesh) on 16 vCPUs (AMD EPYC).", "Our DFT code, r²SCAN single point (24 atoms, 5×5×5 k-mesh): 52 s on 16 vCPUs (AMD EPYC).", "Together these used 47 vCPU-minutes."]}}